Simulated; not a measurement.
{"formula": "Cu2MnTiS4", "space_group": "I-42m", "property": "effective masses", "method": {"name": "r²SCAN without spin–orbit coupling or phonons, as the bare bands' conductivity masses, averaged over each edge's carriers at 300 K", "program": "The DFT code and BoltzTraP2 26.3.1", "known_error": "We have no test on magnets, whose masses depend strongly on the functional."}, "notes": ["A carrier's mass is the harmonic mean over directions.", "The distance to the next band is the least at one k-point, among the states within 0.1 eV of the edge.", "The masses are averaged over magnetic domains.", "Spin–orbit coupling splits a degenerate valence top, and can make the holes' density-of-states mass lighter.", "The moments are held in their order, which a real crystal may have lost at 300 K. Another order, even of nearly the same energy, can halve or double a heavy mass.", "The remaining notes are on the crystal's structure and ground state.", "r²SCAN can choose the wrong magnetic order, or give one to a crystal that really has none."], "caution": "Some of these results are doubtful; see the notes after them.", "structure": {"cell": {"a": 5.406, "c": 10.54}, "sites": [["Cu", "4d", 0, 0.5, 0.25], ["Mn", "2a", 0, 0, 0], ["Ti", "2b", 0, 0, 0.5], ["S", "8i", 0.2414, 0.2414, 0.3708]], "relaxed_in": "r²SCAN", "starting_structure": "a calculated one from the Alexandria database"}, "values": {"electron_mass_mₑ": 1.0, "electron_masses_by_direction_mₑ": {"in the ab plane": 1.5, "along c": 0.63}, "electron_density_of_states_mass_mₑ": 1.0, "effective_density_of_conduction_states_at_300_K_per_cm3": 2.6e+19, "distance_to_the_next_conduction_band_of_its_spin_eV": 0.16, "hole_mass_mₑ": 2.5, "hole_masses_by_direction_mₑ": {"in the ab plane": 3.0, "along c": 1.9}, "hole_density_of_states_mass_mₑ": 5.2, "effective_density_of_valence_states_at_300_K_per_cm3": 2.9e+20, "distance_to_the_next_valence_band_of_its_spin_eV": 0.0}, "ground_state": {"method": "r²SCAN", "program": "dft", "energy_above_hull_meV_per_atom": 36, "magnetic_order": "antiferromagnetic"}, "notes_on_the_results": {"notes": ["Two bands of one spin meet at the valence top.", "The gap of these bands, 1.01 eV, is well under HSE06's, 1.93, but HSE06 can overstate the gaps of such compounds, so either may be the nearer.", "The magnetic cell is twice as large as the crystal's primitive cell. That folds the bands, so the next band can be the same one, brought from another wavevector.", "The remaining notes are on the crystal's structure and ground state.", "Without a U, the gap in r²SCAN of a compound with moments on an open d shell can be several times too narrow."]}, "run_times": {"this_property": ["r²SCAN single point with band energies, 5 runs (16 atoms, 128 k-points, spin-polarised): from 29 s (bands at 42 k-points) to 2.0 min (bands at 320 k-points) on 16 vCPUs (AMD EPYC), summing to 7.1 min.", "BoltzTraP2, band interpolation and Boltzmann transport (16 atoms, 18 bands, 506 irreducible k-points): 7 s on 4 vCPUs (Intel Xeon).", "Together these used 1.9 vCPU-hours."]}}